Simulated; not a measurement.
{"formula": "Sr2Gd2Ge2O", "space_group": "I4/mmm", "property": "band gap", "method": {"name": "HSE06, without phonons or spin–orbit coupling", "program": "dft", "known_error": "In our tests HSE06 left no gap in two magnets that are measured to have one of about 1 eV or more."}, "notes": ["The calculation keeps the crystal's symmetry, so it could miss a gap that needs orbitals or charges to order, or atoms to pair.", "The remaining notes are on the crystal's structure and ground state.", "r²SCAN can choose the wrong magnetic order in a metal."], "caution": "The crystal's structure or ground state is in some doubt; see the notes after the results.", "values": {"band_gap_eV": 0.0}, "structure": {"cell": {"a": 4.7, "c": 16.521}, "sites": [["Sr", "4e", 0, 0, 0.1764], ["Gd", "4c", 0, 0.5, 0], ["Ge", "4e", 0, 0, 0.376], ["O", "2a", 0, 0, 0]], "relaxed_in": "r²SCAN", "starting_structure": "a guess, made by putting other elements into another crystal's structure, and relaxing or resizing it with learned potentials"}, "ground_state": {"method": "r²SCAN", "program": "dft", "energy_above_hull_meV_per_atom": 0, "band_gap_eV": 0.0, "magnetic_order": "ferromagnetic", "kind_of_order_is_decided_in_this_method": false}, "notes_on_the_results": {"notes": ["The valence and conduction bands overlap, by at least 0.64 eV.", "It isn't counted as a half-metal in HSE06: the minority spin has a gap of 0.26 eV, but the Fermi level lies at or beyond its lower edge.", "The remaining notes are on the crystal's structure and ground state.", "The magnetic order is undecided, since the lowest states are too close to rank with confidence."]}, "run_times": {"this_property": ["HSE06 single point with band energies, 2 runs (7 atoms, 147 k-points, bands at 7 k-points, spin-polarised): 74 to 91 s each on 16 vCPUs (Intel Xeon).", "PBEsol+U single point, 2 runs (7 atoms, 3×3×3 k-mesh, spin-polarised): 9 s each on 4 vCPUs (Intel Xeon).", "PBEsol+U search for the lowest filling of the orbitals (7 atoms, 3×3×3 k-mesh, spin-polarised, light settings): 7 s on 4 vCPUs (Intel Xeon).", "Together these used 46 vCPU-minutes."]}}